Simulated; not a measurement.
{"solid": "Nb3Si", "about": "A crystal that was tested as a rival to conductors in their atomic layer deposition. It may be unstable, or no solid at these temperatures. It was relaxed from 2 structures of databases, of which the lowest goes on, with no shaking. No other forms were searched, so this needn't be the lowest or the usual one.", "method": "Plane-wave PAW DFT, with no Hubbard U or spin–orbit coupling. rev-vdW-DF2 made the structures, and the other functionals are single points on those. Each energy had a search for lower electronic states, and is extrapolated to no smearing. optB88-vdW is close kin to rev-vdW-DF2, so their agreement shows little, and RPBE has no dispersion, which leaves layered and molecular crystals strained or unbound. Every functional's thermal terms come from rev-vdW-DF2's harmonic phonons (by phonopy), at a fixed volume, with no electronic, magnetic or configurational entropy. Melting, sublimation and other changes of phase are ignored.", "lab_check": "Against 26 measured enthalpies of formation of silicides and aluminides, the mean absolute error was 0.032 eV an atom (5.9% of the mean size) in rev-vdW-DF2, 0.046 (8.6%) in r²SCAN+rVV10, 0.049 (9.1%) in optB88-vdW and 0.026 (4.8%) in RPBE. In rev-vdW-DF2, 226 differences between them of over 0.1 eV an atom (0.29 on average) were 15% off, and 100% had the right sign. So rev-vdW-DF2 met our pass mark (0.07 eV an atom and 15%, with differences under 50% off and 85% right in sign). Other solids weren't checked.", "formation_in_eV_an_atom": {"from": "solid Nb and solid Si", "static_energy": {"rev-vdW-DF2": -0.419, "r²SCAN+rVV10": -0.488, "optB88-vdW": -0.38, "RPBE": -0.443}, "agreement_on_that": "The methods agree on the sign, and range over 0.11 eV an atom, or 25% of their mean.", "enthalpy_at_298_K": {"rev-vdW-DF2": -0.418, "r²SCAN+rVV10": -0.487, "optB88-vdW": -0.379, "RPBE": -0.442}, "free_energy_at_200_°C": {"rev-vdW-DF2": -0.397, "r²SCAN+rVV10": -0.466, "optB88-vdW": -0.358, "RPBE": -0.421}, "free_energy_at_300_°C": {"rev-vdW-DF2": -0.392, "r²SCAN+rVV10": -0.461, "optB88-vdW": -0.353, "RPBE": -0.416}, "free_energy_at_400_°C": {"rev-vdW-DF2": -0.387, "r²SCAN+rVV10": -0.456, "optB88-vdW": -0.348, "RPBE": -0.411}}, "in_rev-vdW-DF2": {"space_group": "P4_2/n (86)", "volume_in_Å³_an_atom": 16.93, "shortest_distances_in_Å": {"Nb–Nb": 2.618, "Nb–Si": 2.579}, "structure": {"cell": {"a_Å": 10.223, "b_Å": 10.223, "c_Å": 5.184, "alpha": 90.0, "beta": 90.0, "gamma": 90.0}, "fractional_positions": "Nb 0.8537 0.0150 0.2734; Nb 0.4850 0.3537 0.7734; Nb 0.5150 0.6463 0.7734; Nb 0.1463 0.9850 0.2734; Nb 0.6463 0.4850 0.2266; Nb 0.0150 0.1463 0.7266; Nb 0.9850 0.8537 0.7266; Nb 0.3537 0.5150 0.2266; Nb 0.8090 0.2867 0.9863; Nb 0.2133 0.3090 0.4863; Nb 0.7867 0.6910 0.4863; Nb 0.1910 0.7133 0.9863; Nb 0.6910 0.2133 0.5137; Nb 0.2867 0.1910 0.0137; Nb 0.7133 0.8090 0.0137; Nb 0.3090 0.7867 0.5137; Nb 0.4154 0.9039 0.0332; Nb 0.5961 0.9154 0.5332; Nb 0.4039 0.0846 0.5332; Nb 0.5846 0.0961 0.0332; Nb 0.0846 0.5961 0.4668; Nb 0.9039 0.5846 0.9668; Nb 0.0961 0.4154 0.9668; Nb 0.9154 0.4039 0.4668; Si 0.2943 0.5267 0.7209; Si 0.9733 0.7943 0.2209; Si 0.0267 0.2057 0.2209; Si 0.7057 0.4733 0.7209; Si 0.2057 0.9733 0.7791; Si 0.5267 0.7057 0.2791; Si 0.4733 0.2943 0.2791; Si 0.7943 0.0267 0.7791"}, "other_forms": [{"space_group": "I-4 (82)", "higher_by_eV_an_atom": 0.034}], "phonons": {"atoms_in_the_supercell": 64, "highest_in_cm⁻¹_with_no_LO–TO_splitting": 411, "zero_point_energy_in_eV_an_atom": 0.04, "entropy_at_298_K_in_J/K_a_mole_of_formula_units": 111.5}}, "run_times": ["rev-vdW-DF2 relaxation of a crystal, 2 runs (16 to 32 atoms): 24 to 26 s each on 16 vCPUs (AMD EPYC).", "rev-vdW-DF2 single point, with a search for lower electronic states, 2 runs (16 to 32 atoms): 43 to 60 s each on 16 vCPUs (AMD EPYC).", "r²SCAN+rVV10 single point, with a search for lower electronic states (32 atoms): 99 s on 16 vCPUs (AMD EPYC).", "optB88-vdW single point, with a search for lower electronic states (32 atoms): 61 s on 16 vCPUs (AMD EPYC).", "RPBE single point, with a search for lower electronic states (32 atoms): 45 s on 16 vCPUs (AMD EPYC).", "rev-vdW-DF2 forces for phonopy's finite displacements, in the DFT code (64 atoms): 220 s on 16 vCPUs (AMD EPYC)."]}